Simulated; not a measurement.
{"material": "amorphous Sn₅₈Zn₂₃In₁₉ oxide", "nominal_atomic_percent": {"In": 7.1, "O": 62.62, "Sn": 21.68, "Zn": 8.6}, "how_its_cells_were_made": "The learned potential PET-MAD-S 1.6 cooled 6 melts of about 100 atoms (starting temperature 3500 to 3800 K) at 76 to 690 K/ps, with its pressure corrected to DFT's, to 45% of their starting temperature, and then to 300 K in a few ps. VASP, in r²SCAN+rVV10 without spin, then relaxed each glass's atoms and volume at 0 K. Springs kept the hot anions from pairing. So fast a quench leaves more disorder than a real glass has, and the composition may really crystallise or unmix.", "cell": "Number 5 of 6. One cell's values scatter about the glass's.", "atoms_in_the_cell": {"In": 8, "O": 62, "Sn": 21, "Zn": 8}, "structure": {"method": "A learned potential's quench, last relaxed in r²SCAN+rVV10 by our DFT code.", "cubic_cell_side_angstrom": 10.946, "positions_angstrom": {"In": [[0.15, 7.52, 9.32], [4.72, 2.98, 7.38], [1.65, 1.58, 8.07], [1.13, 7.62, 1.95], [9.3, 6.1, 1.21], [7.55, 8.6, 10.23], [1.7, 4.45, 2.26], [9.7, 9.91, 2.15]], "O": [[6.13, 5.36, 1.52], [4.39, 5.04, 10.66], [8.28, 0.47, 8.49], [0.06, 5.9, 2.68], [4.25, 6.95, 6.1], [6.97, 6.58, 7.64], [9.85, 9.91, 4.25], [5.69, 1.13, 7.07], [0.82, 2.74, 6.61], [4.13, 2.46, 0.72], [2.75, 6.33, 1.58], [9.63, 1.53, 10.33], [6.68, 1.81, 10.76], [5.32, 0.89, 4.18], [3.42, 2.11, 5.89], [5.11, 4.88, 4.44], [1.57, 4.48, 4.32], [0.79, 9.64, 9.76], [0.77, 3.63, 8.93], [6.49, 9.46, 8.76], [4.8, 7.61, 2.9], [10.78, 7.3, 0.37], [3.35, 0.24, 1.91], [0.83, 9.65, 2.05], [7.7, 3.02, 4.3], [10.89, 0.28, 7.51], [8.51, 4.58, 2.41], [9.35, 8.71, 8.85], [1.26, 1.34, 10.24], [9.86, 4.61, 5.49], [1.75, 3.89, 0.32], [7.24, 6.49, 4.54], [5.76, 8.23, 0.55], [1.15, 5.7, 6.59], [9.46, 4.46, 10.61], [6.03, 2.94, 2.29], [1.75, 7.39, 4.11], [8.07, 9.01, 6.26], [5.45, 9.57, 6.27], [9.82, 6.07, 8.2], [2.69, 2.63, 3.08], [7.94, 6.61, 10.53], [3.69, 10.28, 10.14], [3.42, 2.48, 9.06], [7.19, 9.72, 3.51], [8.29, 0.86, 5.8], [8.88, 3.53, 7.92], [2.89, 10.91, 7.43], [3.68, 4.83, 7.83], [8.66, 1.02, 2.48], [1.85, 6.17, 9.36], [8.9, 7.91, 2.44], [10.87, 3.02, 1.84], [3.38, 9.8, 4.51], [9.93, 7.39, 5.38], [1.38, 0.49, 4.9], [3.87, 7.87, 8.63], [6.68, 3.99, 9.47], [8.79, 10.08, 0.23], [6.4, 3.95, 6.71], [10.52, 2.1, 4.45], [1.45, 8.21, 7.59]], "Sn": [[8.41, 8.29, 4.4], [9.34, 2.87, 3.1], [2.69, 6.59, 7.54], [4.65, 6.62, 1.04], [10.9, 3.03, 10.75], [2.58, 9.45, 8.73], [8.17, 5.23, 9.1], [9.98, 10.63, 9.3], [5.81, 3.58, 0.31], [6.72, 4.63, 3.34], [3.07, 0.95, 0.0], [10.34, 0.38, 5.55], [1.68, 2.53, 4.84], [3.63, 7.86, 4.43], [4.24, 0.18, 5.86], [6.03, 5.76, 6.02], [0.24, 5.99, 4.75], [4.42, 1.8, 2.69], [7.09, 10.56, 7.16], [10.7, 4.35, 7.29], [2.74, 4.39, 9.64]], "Zn": [[9.0, 7.6, 7.18], [8.04, 2.95, 6.2], [7.3, 0.7, 4.04], [8.07, 0.95, 0.65], [7.88, 2.23, 9.21], [6.13, 8.91, 2.27], [5.53, 8.17, 7.76], [1.99, 10.53, 3.28]]}}, "density": {"method": "The volume that VASP's r²SCAN+rVV10 gave after the learned potential's quench.", "known_error": "It was 4% from the measured density (root mean square) in 45 oxide glasses and dense films.", "g_per_cm3": 6.24}, "thermal_conductivity": {"method": "Calculated by the harmonic theory of Allen and Feldman, in r²SCAN+rVV10 without spin, by our plane-wave PAW DFT code. That relaxed the cell's atoms again at its volume, to 0.003 eV/Å, and found its force constants by perturbation theory, at 500 eV and Γ. They were interpolated to 4×4×4 wavevectors, with the long-ranged forces of the Born charges. A mode's diffusivity sums its couplings to the others by the heat flux, and we gave that sum's delta function a Gaussian's standard deviation of 1 meV, which is four spacings of the lower half of the modes. The modes have Bose–Einstein statistics, and the structure is frozen at every temperature. Anharmonicity, the long free paths of sound waves, any electrons' heat and a film's interfaces are left out.", "known_error": "It usually reads low, and it failed its check on films. For about 55 bulk oxide glasses at room temperature, it gave a median 0.8 of the measured value, and 0.65 to 1.1 for eight in ten. About a quarter of those were measured as diffusivities, which we multiplied by our own heat capacities. For 19 oxide and nitride films the median was 0.8 too, but that range was 0.5 to 1.6, and it predicted the changes between one laboratory's films no better than assuming none. In–Zn and In–Ga–Zn oxides read 0.45 to 0.75, and no oxide of Hf or Zr could be checked. Other temperatures are nearly unchecked, and the cold values can be much lower still, as Si₃N₄'s was at 100 K.", "at_300_k_w_per_m_k": 0.746, "along_x_y_and_z_at_300_k_w_per_m_k": [0.701, 0.752, 0.785], "by_temperature_w_per_m_k": {"100 K": 0.413, "150 K": 0.544, "200 K": 0.636, "250 K": 0.701, "300 K": 0.746, "400 K": 0.802, "500 K": 0.832, "600 K": 0.85}}, "dielectric_response": {"method": "Perturbation theory in r²SCAN+rVV10 by our DFT code, on a shifted 2×2×2 mesh, with the ions' part from the harmonic modes at Γ. One soft mode can dominate that part in a cell.", "known_error": "These weren't themselves checked against measurements. In 356 oxide cells both constants were a median 2% above those of a method in VASP, whose static constant erred by about 25% against measured oxides. That one was 1.6 to 1.8 times too high for five of nine films with much La or Zr, and only 0.4 to 0.6 of the four highest measured constants, those of Nb₂O₅, SrTa₂O₆, LaLuO₃ and a bismuth borate.", "electronic_dielectric_constant": 4.22, "static_dielectric_constant": 14.1, "mean_born_charges_e": {"In": 3.3, "O": -2.05, "Sn": 3.98, "Zn": 2.15}}, "notes_on_the_results": {"remarks": ["2 of the 6 melts showed Bragg peaks at first, and ended amorphous only when cooled again, faster."]}, "run_times": ["r²SCAN+rVV10 relaxation, perturbation theory with a field and Allen–Feldman sums in our DFT code (99 atoms): 646 s on 16 vCPUs (AMD EPYC)."]}